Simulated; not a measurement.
{"formula": "Ba2Ag(PO4)2", "space_group": "C2/m", "property": "lattice thermal conductivity", "of": {"temperature_K": 600}, "method": {"name": "the phonons' Boltzmann equation with three-phonon, four-phonon and isotope scattering but none by spins, and wave-like tunnelling between branches, on forces from r²SCAN", "program": "The DFT code, phono3py 4.13 and FourPhonon 1.3, with our own scripts for the force constants", "known_error": "In our test of r²SCAN near 300 K on 7 crystals with such strongly damped phonons, it was typically a factor of 1.4 from the measured value, and mostly too low. None of those was a metal or a magnet, or held hydrogen."}, "notes": ["The crystal is taken as perfectly ordered, and any mixing of its elements on one kind of site, as in a solid solution, would usually lower the conductivity, and greatly if their masses differ widely.", "The conductivity is a mean over directions, for the perfect lattice as it is at 0 K, whether or not that survives to this temperature.", "The force constants were fitted to the forces in 54 randomly displaced supercells, with Born charges found by perturbation theory with PBEsol+U, on the crystal as relaxed in that, with a U of 5 eV on Ag.", "The strongest bonds set the cubic forces' share, which says little of a loosely held atom.", "The carriers' medians are weighted by the heat that each mode carries, and that of the free path needn't be the product of the other two. These medians follow whichever modes still carry the heat, so more scattering can raise them.", "Branches are counted from the lowest at each wavevector.", "The phonons' mesh has 630 wavevectors, and a listed mode's share of the heat is that of all its equivalent wavevectors together. The modes nearest Γ also stand for the longer waves that the mesh misses, so their shares, and those of the lowest frequencies, depend on the mesh. The four-phonon rates are sampled at random, so the lifetime and share of a mode that is scattered mostly that way can be far off.", "Tunnelling between branches is in the conductivity, and is left out of the shares of the heat and of the medians.", "An element's sites are numbered in the order in which the structure lists them.", "The heat capacity and the diffusivity too are the vibrations' alone.", "Wavevectors q are in the reciprocal axes of the conventional cell.", "The remaining notes are on the crystal's structure and ground state.", "r²SCAN can choose the wrong magnetic order, or give one to a crystal that really has none."], "caution": "Some of these results are doubtful; see the notes after them.", "values": {"conductivity_W_per_m_K": 1.5, "conductivity_by_axis_W_per_m_K": {"a": 1.6, "b": 1.7, "c": 1.3}, "isotopically_pure_conductivity_W_per_m_K": 1.5, "conductivity_in_100_nm_grains_W_per_m_K": 1.3, "conductivity_by_axis_within_one_100_nm_grain_W_per_m_K": {"a": 1.3, "b": 1.5, "c": 1.1}, "frequency_below_which_heat_is_carried_in_100_nm_grains_cm-1": {"50%": 50, "90%": 194}, "percent_of_heat_by_the_lowest_three_branches_in_100_nm_grains": 74, "lattice_thermal_diffusivity_mm2_per_s": 0.7, "isochoric_heat_capacity_MJ_per_m3_K": 2.21, "heat_carriers": {"median_free_path_nm": 12, "median_speed_km_per_s": 2.3, "median_lifetime_ps": 4.8, "percent_of_heat_capacity_that_carries_half_the_heat": 0.84}, "frequency_below_which_heat_is_carried_cm-1": {"50%": 44, "90%": 134}, "percent_of_heat_by_frequency_cm-1": {"0 to 50": 58, "50 to 100": 28, "100 to 150": 5, "150 to 200": 2, "200 to 250": 1, "250 to 300": 1, "300 to 350": 0, "350 to 400": 0, "400 to 450": 1, "over 450": 4}, "percent_of_heat_by_branch": {"1": 31, "2": 27, "3": 21, "4": 4, "5": 1, "6": 2, "7 to 39": 14}, "modes_that_carry_the_most_heat": [{"branch": 1, "at": "q = (1/5, 0, 0)", "equivalent_wavevectors": 2, "frequency_cm-1": 13, "speed_km_per_s": 2.3, "lifetime_ps": 86, "percent_of_heat": 3.0}, {"branch": 3, "at": "q = (1/5, 0, 0)", "equivalent_wavevectors": 2, "frequency_cm-1": 27, "speed_km_per_s": 4.8, "lifetime_ps": 18, "percent_of_heat": 2.8}, {"branch": 2, "at": "q = (1/5, 1/9, 0)", "equivalent_wavevectors": 4, "frequency_cm-1": 23, "speed_km_per_s": 2.5, "lifetime_ps": 24, "percent_of_heat": 2.4}, {"branch": 2, "at": "q = (0, 0, 1/7)", "equivalent_wavevectors": 2, "frequency_cm-1": 16, "speed_km_per_s": 2.5, "lifetime_ps": 38, "percent_of_heat": 2.3}, {"branch": 3, "at": "q = (0, 1/9, 0)", "equivalent_wavevectors": 2, "frequency_cm-1": 36, "speed_km_per_s": 4.8, "lifetime_ps": 10, "percent_of_heat": 2.2}, {"branch": 1, "at": "q = (1/5, 1/9, 0)", "equivalent_wavevectors": 4, "frequency_cm-1": 18, "speed_km_per_s": 2.0, "lifetime_ps": 30, "percent_of_heat": 1.8}, {"branch": 3, "at": "q = (0, 1/9, 1/7)", "equivalent_wavevectors": 4, "frequency_cm-1": 43, "speed_km_per_s": 4.1, "lifetime_ps": 5.7, "percent_of_heat": 1.5}, {"branch": 3, "at": "q = (0, 0, 1/7)", "equivalent_wavevectors": 2, "frequency_cm-1": 34, "speed_km_per_s": 4.6, "lifetime_ps": 7.4, "percent_of_heat": 1.5}], "heat_capacity_weighted_anharmonic_linewidth_percent_of_frequency": 5.5, "that_linewidth_without_four_phonon_scattering_percent": 3.6, "cubic_forces_at_classical_thermal_displacements_percent_of_harmonic": 21, "four_phonon_percent_of_heat_carrying_phonons_scattering": 18, "tunnelling_percent_of_conductivity": 17}, "structure": {"cell": {"a": 12.289, "b": 5.302, "c": 6.878, "beta": 104.54}, "sites": [["Ag", "2a", 0, 0, 0], ["Ba", "4i", 0.3281, 0, 0.2878], ["P", "4i", 0.3589, 0, 0.7936], ["O", "4i", 0.242, 0, 0.6457], ["O", "4i", 0.4514, 0, 0.6829], ["O", "8j", 0.1348, 0.2649, 0.067]], "relaxed_in": "r²SCAN", "starting_structure": "a calculated one, made by putting other elements into a structure from the Materials Project or the Crystallography Open Database and relaxing it with the learned potential PET-OMat"}, "ground_state": {"method": "r²SCAN", "program": "dft", "energy_above_hull_meV_per_atom": 0, "magnetic_order": "antiferromagnetic"}, "notes_on_the_results": {"notes": ["The forces are those of the antiferromagnetic state that was calculated, at 0 K. Its spins then have less symmetry than the crystal, so the fit averages the force constants over their domains, and misses the harmonic forces by 0.8%. Heat that the spins carry is left out, and so is their scattering of phonons. That scattering would lower the lattice's part, above all where the spins are disordered. In our test at 300 K, MnF₂, MnO and MnTe, and NiO and Fe₂O₃ with a U, came out at 0.7 to 1.4 times their measured conductivities, but Cr₂O₃ at 3.4 times.", "The conductivity would be 23% higher without four-phonon scattering, and unchanged in the relaxation-time approximation.", "Our own correction for the longest sound waves, which phono3py's mesh samples poorly, gives 11% of the conductivity.", "The grains' walls are taken to scatter every phonon. The conductivity in grains includes 0.26 W/(m K) of tunnelling, which was calculated again with the walls' scattering added to the modes' widths. The values by axis within one grain include tunnelling.", "Tunnelling isn't calculated again for the mean values without four-phonon scattering and with one isotope of each element, but is held at 0.26 W/(m K).", "By the fitted force constants, the lowest optical mode at Γ is 70 cm⁻¹, moving the atoms mostly along b, with 73% of its kinetic energy on Ba and 20% on O (12% on O2); and the lowest mode of the waves that double the cell, at q = (0, 0, 1/2), is 39 cm⁻¹, moving the atoms mostly along b, with 49% of its kinetic energy on Ba, 22% on Ag and 20% on O (14% on O3). Under 40 cm⁻¹ the fit can be off by tens of cm⁻¹, and can hide a weak instability. A mode can be low because its atoms are heavy, so these shares needn't show which atom is held most loosely.", "At 600 K its phonons are strongly damped. Heat then also shifts their frequencies, which is left out, and can change the value by a third or more.", "A separate calculation of its harmonic spectrum, by frozen waves, found no imaginary mode at its own wavevectors.", "The remaining notes are on the crystal's structure and ground state.", "Without a U, the gap in r²SCAN of a compound with moments on an open d shell can be several times too narrow."]}, "run_times": {"this_property": ["Drawing of randomly displaced supercells: 2 s on 4 vCPUs (AMD EPYC).", "r²SCAN single point, 58 runs (spin-polarised): from 21 s (78 atoms, 4 k-points) to 2.0 min (130 atoms, 12 k-points) on 16 vCPUs, summing to 48 min.", "PBEsol+U single point, 4 runs (26 atoms, spin-polarised): from 9 s (24 k-points) to 23 s (128 k-points) on 16 vCPUs (AMD EPYC), summing to 64 s.", "PBEsol+U search for the lowest filling of the orbitals (26 atoms, 8 k-points, spin-polarised, light settings): 30 s on 4 vCPUs (AMD EPYC).", "PBEsol+U relaxation (26 atoms, 60 k-points, spin-polarised, 5 steps): 27 s on 16 vCPUs (AMD EPYC).", "PBEsol+U single point with band energies, 3 runs (26 atoms, 108 k-points, spin-polarised): from 26 s (bands at 15 k-points) to 82 s (bands at 179 k-points) on 16 vCPUs (AMD EPYC), summing to 2.3 min.", "PBEsol+U DFPT permittivity and Born charges with their ground state (26 atoms, 75 k-points, further k-points of its own for the field's response, spin-polarised): 3.6 min on 16 vCPUs (AMD EPYC).", "phono3py and FourPhonon, phonon Boltzmann transport with three-phonon scattering and randomly sampled four-phonon processes, after a fit of force constants to given forces (13 atoms, 630 three-phonon q-points): 4.5 min on 16 vCPUs (AMD EPYC).", "Together these used 16 vCPU-hours."]}}